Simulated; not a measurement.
{"formula": "Ta3Nb4W4", "space_group": "C2/m", "property": "plasma frequency and Fermi velocity", "method": {"name": "r²SCAN", "program": "The DFT code and BoltzTraP2 26.3.1", "known_error": "In our tests on 28 metals, its plasma frequencies missed the measured ones by 13% in the median and were mostly too high, most of all in the magnets Fe and FeSn, at 1.7 and 2.6 times the measured."}, "notes": ["BoltzTraP2 interpolated the bands from 13378 irreducible k-points. The sums over the Fermi surface are at 300 K, without spin–orbit coupling. The plasma frequency is Drude's, unscreened. All electrons are taken to have one mean free path λ, which isn't calculated. Correlations that make electrons heavier are left out."], "structure": {"cell": {"a": 29.063, "b": 4.589, "c": 2.824, "beta": 93.42}, "sites": [["Ta", "2a", 0, 0, 0], ["Ta", "4i", 0.3624, 0, 0.9144], ["Nb", "4i", 0.1831, 0, 0.4614], ["Nb", "4i", 0.4534, 0, 0.622], ["W", "4i", 0.0919, 0, 0.7193], ["W", "4i", 0.272, 0, 0.1826]], "relaxed_in": "r²SCAN", "starting_structure": "a calculated one from the Alexandria database"}, "values": {"plasma_frequency_eV": 6.02, "rms_fermi_velocity_1e5_m_per_s": 5.11, "resistivity_times_mean_free_path_1e-16_ohm_m2": 7.89, "lowest_plasma_frequency_eV": 5.81, "highest_plasma_frequency_eV": 6.25, "resistivity_times_mean_free_path_along_best_axis_1e-16_ohm_m2": 7.25, "resistivity_times_mean_free_path_along_worst_axis_1e-16_ohm_m2": 8.39}, "ground_state": {"method": "r²SCAN", "program": "dft", "energy_above_hull_meV_per_atom": 36, "magnetic_order": "none"}, "notes_on_the_results": {"notes": ["The plasma frequency is 6.25 eV at 18° from the normal to the ab plane, 5.99 at 18° from a and 5.81 along b, with a root mean square of 6.02. On their own k-mesh, these sums have 0.91 states per eV and atom at the Fermi level.", "The resistivity times λ is 7.25 × 10⁻¹⁶ Ω m² at 18° from the normal to the ab plane, 8.12 at 18° from a and 8.39 along b, with a harmonic mean of 7.89."]}, "run_times": {"this_property": ["r²SCAN single point with band energies, 27 runs (11 atoms, 240 k-points): from 12 s (bands at 111 k-points) to 44 s (bands at 1,170 k-points) on 16 vCPUs (AMD EPYC), summing to 14 min.", "BoltzTraP2, band interpolation and Boltzmann transport, 4 runs (11 atoms, 11 bands): from 6 s (111 irreducible k-points) to 33 s (2,341 irreducible k-points) on 4 vCPUs (AMD EPYC), summing to 59 s.", "BoltzTraP2, band interpolation and Boltzmann transport, 2 runs (11 atoms, 11 bands): 2.5 min (6,516 irreducible k-points) and 12 min (13,378 irreducible k-points) on 32 vCPUs.", "Together these used 11 vCPU-hours."]}}